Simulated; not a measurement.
{"formula": "Y3Au3Sb4", "space_group": "I-43d", "property": "lattice thermal conductivity", "of": {"temperature_K": 600}, "method": {"name": "the phonons' Boltzmann equation with three-phonon, four-phonon and isotope scattering, and wave-like tunnelling between branches, on forces from r²SCAN", "program": "The DFT code, phono3py 4.13 and FourPhonon 1.3, with our own scripts for the force constants", "known_error": "In our test of r²SCAN near 300 K on 44 crystals that are bonded in three dimensions, it lay typically 13% above single crystals' measured values and 50% above polycrystals', and one in ten was off by a factor of 2."}, "notes": ["The conductivity is a mean over directions, for the perfect lattice as it is at 0 K, whether or not that survives to this temperature.", "The force constants were fitted to the forces in 50 randomly displaced supercells, with Born charges found by perturbation theory with r²SCAN.", "The strongest bonds set the cubic forces' share, which says little of a loosely held atom.", "The carriers' medians are weighted by the heat that each mode carries, and that of the free path needn't be the product of the other two. These medians follow whichever modes still carry the heat, so more scattering can raise them.", "Branches are counted from the lowest at each wavevector.", "The phonons' mesh has 343 wavevectors, and a listed mode's share of the heat is that of all its equivalent wavevectors together. The modes nearest Γ also stand for the longer waves that the mesh misses, so their shares, and those of the lowest frequencies, depend on the mesh.", "Tunnelling between branches is in the conductivity, and is left out of the shares of the heat and of the medians.", "The grains' walls are taken to scatter every phonon.", "Wavevectors q are in the reciprocal axes of the conventional cell.", "The values leave out spin–orbit coupling."], "caution": "The crystal's structure or ground state is in some doubt; see the notes after the results.", "structure": {"cell": {"a": 9.908}, "sites": [["Y", "12a", 0.375, 0, 0.25], ["Au", "12b", 0.875, 0, 0.25], ["Sb", "16c", 0.0867, 0.0867, 0.0867]], "relaxed_in": "r²SCAN", "starting_structure": "a measured one from the Crystallography Open Database"}, "values": {"conductivity_W_per_m_K": 0.73, "isotopically_pure_conductivity_W_per_m_K": 0.73, "conductivity_in_100_nm_grains_W_per_m_K": 0.58, "frequency_below_which_heat_is_carried_in_100_nm_grains_cm-1": {"50%": 29, "90%": 72}, "percent_of_heat_by_the_lowest_three_branches_in_100_nm_grains": 82, "lattice_thermal_diffusivity_mm2_per_s": 0.43, "isochoric_heat_capacity_MJ_per_m3_K": 1.69, "heat_carriers": {"median_free_path_nm": 23, "median_speed_km_per_s": 1.9, "median_lifetime_ps": 12, "percent_of_heat_capacity_that_carries_half_the_heat": 0.23}, "frequency_below_which_heat_is_carried_cm-1": {"50%": 26, "90%": 62}, "percent_of_heat_by_frequency_cm-1": {"0 to 20": 26, "20 to 40": 53, "40 to 60": 11, "60 to 80": 4, "80 to 100": 1, "100 to 120": 1, "over 120": 4}, "percent_of_heat_by_branch": {"1": 31, "2": 27, "3": 29, "4": 1, "5": 0, "6": 0, "7 to 60": 12}, "modes_that_carry_the_most_heat": [{"branch": 3, "at": "q = (1/7, 1/7, 0)", "equivalent_wavevectors": 12, "frequency_cm-1": 26, "speed_km_per_s": 3.7, "lifetime_ps": 13, "percent_of_heat": 15.9}, {"branch": 1, "at": "q = (1/7, 1/7, 0)", "equivalent_wavevectors": 12, "frequency_cm-1": 14, "speed_km_per_s": 2.0, "lifetime_ps": 42, "percent_of_heat": 15.4}, {"branch": 2, "at": "q = (1/7, 1/7, 0)", "equivalent_wavevectors": 12, "frequency_cm-1": 15, "speed_km_per_s": 2.1, "lifetime_ps": 26, "percent_of_heat": 10.9}, {"branch": 3, "at": "q = (2/7, 0, 0)", "equivalent_wavevectors": 6, "frequency_cm-1": 36, "speed_km_per_s": 3.4, "lifetime_ps": 14, "percent_of_heat": 6.2}, {"branch": 3, "at": "q = (2/7, 1/7, 1/7)", "equivalent_wavevectors": 24, "frequency_cm-1": 43, "speed_km_per_s": 2.9, "lifetime_ps": 5.3, "percent_of_heat": 6.1}, {"branch": 2, "at": "q = (2/7, 1/7, 1/7)", "equivalent_wavevectors": 24, "frequency_cm-1": 24, "speed_km_per_s": 1.8, "lifetime_ps": 11, "percent_of_heat": 5.0}, {"branch": 1, "at": "q = (2/7, 1/7, 1/7)", "equivalent_wavevectors": 24, "frequency_cm-1": 24, "speed_km_per_s": 1.8, "lifetime_ps": 8.7, "percent_of_heat": 3.6}, {"branch": 1, "at": "q = (3/7, 2/7, 1/7)", "equivalent_wavevectors": 48, "frequency_cm-1": 33, "speed_km_per_s": 1.4, "lifetime_ps": 5.8, "percent_of_heat": 2.4}], "heat_capacity_weighted_anharmonic_linewidth_percent_of_frequency": 3.8, "cubic_forces_at_classical_thermal_displacements_percent_of_harmonic": 28, "four_phonon_percent_of_heat_carrying_phonons_scattering": 10, "tunnelling_percent_of_conductivity": 21}, "ground_state": {"method": "r²SCAN", "program": "dft", "energy_above_hull_meV_per_atom": 0, "magnetic_order": "none"}, "notes_on_the_results": {"notes": ["The conductivity would be 9% higher without four-phonon scattering, and unchanged in the relaxation-time approximation.", "Our own correction for the longest sound waves, which phono3py's mesh samples poorly, gives 17% of the conductivity.", "Tunnelling isn't calculated again for the mean values without four-phonon scattering, with one isotope of each element and in grains, but is held at 0.15 W/(m K).", "By the fitted force constants, the lowest optical mode at Γ is 52 cm⁻¹, with 67% of its kinetic energy on Au, 19% on Y and 14% on Sb; and the lowest mode of the waves that double the cell, at N, is 40 cm⁻¹, moving the atoms mostly across the wavevector, with 57% of its kinetic energy on Au, 24% on Sb and 19% on Y.", "A separate calculation of its harmonic spectrum, by frozen waves, found no imaginary mode at its own wavevectors.", "The remaining notes are on the crystal's structure and ground state.", "Without spin–orbit coupling, a narrow gap in r²SCAN of a compound of Sb, Te, Hg or Tl can be too wide as well as too narrow."]}, "run_times": {"this_property": ["Drawing of randomly displaced supercells: 2 s on 4 vCPUs (AMD EPYC).", "r²SCAN single point, 54 runs: from 14 s (60 atoms, 4 k-points) to 1.8 min (100 atoms, 9 k-points) on 16 vCPUs, summing to 32 min.", "r²SCAN DFPT permittivity and Born charges with their ground state (20 atoms, 4×4×4 k-mesh, further k-points of its own for the field's response): 1.9 min on 16 vCPUs (AMD EPYC).", "phono3py and FourPhonon, phonon Boltzmann transport with three-phonon scattering and randomly sampled four-phonon processes, after a fit of force constants to given forces (20 atoms, 343 three-phonon q-points): 82 s on 16 vCPUs (AMD EPYC).", "Together these used 9.5 vCPU-hours."]}}